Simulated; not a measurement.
{"formula": "CaNiPuS3", "space_group": "Cmcm", "property": "plasma frequency and Fermi velocity", "method": {"name": "r²SCAN", "program": "The DFT code and BoltzTraP2 26.3.1", "known_error": "In our tests on 28 metals, its plasma frequencies missed the measured ones by 13% in the median and were mostly too high, most of all in the magnets Fe and FeSn, at 1.7 and 2.6 times the measured."}, "notes": ["BoltzTraP2 interpolated the bands from 396 irreducible k-points. The sums over the Fermi surface are at 300 K, without spin–orbit coupling. The plasma frequency is Drude's, unscreened. All electrons are taken to have one mean free path λ, which isn't calculated. Correlations that make electrons heavier are left out.", "In reality an actinide's 5f bands are much changed by spin–orbit coupling and by correlation, which are left out, so these figures are only a rough guide wherever those bands reach the Fermi level.", "These are the figures of the magnetic order that is given, and can change much with that order.", "The remaining notes are on the crystal's structure and ground state.", "A partly filled 5f shell has several states in r²SCAN, and a calculation can end in one that is up to 0.1 eV per atom above the lowest, with another gap and another ranking of the magnetic orders. In our tests, r²SCAN's volumes for metals with moments on plutonium ran from 6% too small to 10% too large.", "The ground state's moments on plutonium are the spins alone, without the orbital moments that spin–orbit coupling brings. The real moments on plutonium, and their order, may be quite different, and in many such metals they vanish.", "DFT can miss strong correlation in the 5f bands of plutonium, so the real states at the Fermi level may be quite different.", "Without a U, r²SCAN can turn an insulating sulfide or selenide with moments into a metal, as r²SCAN did GaV₄S₈ in our tests, though most such metals had no gap in HSE06 either.", "r²SCAN can give a metal moments that are too large, or that the real one lacks, and can choose the wrong order."], "caution": "The crystal's structure or ground state is in some doubt; see the notes after the results.", "values": {"plasma_frequency_eV": 0.84, "rms_fermi_velocity_1e5_m_per_s": 0.9, "resistivity_times_mean_free_path_1e-16_ohm_m2": 71.4, "lowest_plasma_frequency_eV": 0.35, "highest_plasma_frequency_eV": 1.14, "resistivity_times_mean_free_path_along_best_axis_1e-16_ohm_m2": 37.6, "resistivity_times_mean_free_path_along_worst_axis_1e-16_ohm_m2": 336, "spin_polarisation_of_current_percent": 100}, "structure": {"cell": {"a": 3.81, "b": 12.565, "c": 10.227}, "sites": [["Ca", "4c", 0, 0.2507, 0.25], ["Ni", "4c", 0, 0.5224, 0.25], ["Pu", "4a", 0, 0, 0], ["S", "4c", 0, 0.9197, 0.25], ["S", "8f", 0, 0.3581, 0.5829]], "relaxed_in": "r²SCAN", "starting_structure": "a calculated one from the Alexandria database"}, "ground_state": {"method": "r²SCAN", "program": "dft", "energy_above_hull_meV_per_atom": 65, "magnetic_order": "ferrimagnetic", "kind_of_order_is_decided_in_this_method": false}, "notes_on_the_results": {"notes": ["The plasma frequency is 1.14 eV along c, 0.84 along a and 0.35 along b, with a root mean square of 0.84.", "The resistivity times λ is 37.6 × 10⁻¹⁶ Ω m² along c, 80.7 along a and 336 along b, with a harmonic mean of 71.4.", "The mean plasma frequency is 0.84 eV for the majority spin and 0.00 eV for the minority spin, which add in squares. In these sums the two spins have 0.68 and 0.00 states per eV and atom. With one relaxation time, the current's spin polarisation is 100%, in favour of the majority spin.", "The remaining notes are on the crystal's structure and ground state.", "The magnetic order is undecided, since the lowest states are too close to rank with confidence.", "Spin–orbit coupling takes the ground state's density of states at the Fermi level from 0.57 to 0.69 per eV per atom."]}, "run_times": {"this_property": ["r²SCAN single point with band energies, 5 runs (12 atoms, 432 k-points, spin-polarised): from 2.1 min (bands at 168 k-points) to 3.3 min (bands at 320 k-points) on 16 vCPUs (Intel Xeon), summing to 12 min.", "BoltzTraP2, band interpolation and Boltzmann transport, 3 runs (12 atoms, 11 bands): from 3 s (66 irreducible k-points) to 4 s (396 irreducible k-points) on 4 vCPUs (Intel Xeon), summing to 10 s.", "Together these used 3.3 vCPU-hours."]}}